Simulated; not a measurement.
{"conductor": "Hf (hcp)", "boundary": "(22-45)[1-100] symmetric tilt boundary", "disorientation_deg": 77, "series": ["The resistance of grain boundaries in Hf (hcp): symmetric tilt about [1-100]", "The resistance of the (22-45)[1-100] symmetric tilt boundary in hcp conductors"], "method": "Landauer transmission at zero bias between two semi-infinite perfect crystals, from plane-wave PAW DFT in our DFT code, in r²SCAN, PBEsol, LAK (the meta-GGA of Lebeda, Aschebrock and Kümmel) and PBEsol+SOC (with spin–orbit coupling), all on one structure. The junction's potential comes from a slab of 177 atoms, with about 15 Å or more of each crystal, k-points that span 38 Å or more, a Gaussian smearing of 0.1 eV and no search for lower electronic states. Each crystal's potential comes from a bulk run of its own. The plane waves fade out smoothly around 330 eV in r²SCAN, 300 eV in PBEsol, 570 eV in LAK and 300 eV in PBEsol+SOC. The conductance per area, G, is averaged over the electrons' energies at 300 K, with the atoms at rest, and is summed over 506 inequivalent k-points in r²SCAN, which the program refined. With G₁ and G₂ the perfect crystals' ballistic conductances, the specific resistance is 1/G − (1/G₁ + 1/G₂)/2, a formula that takes the arriving electrons' directions to be randomised. 1 fΩ m² is 10⁻¹⁵ Ω m². In r²SCAN, PBEsol, LAK and PBEsol+SOC we left out the program's second self-consistent run, at 300 K and on refined k-points.", "structure_found_by": "The clean boundary is flat, ordered and at 0 K. 582 trials on interatomic potentials, ranked by the learned potential PET-MAD, proposed its forms. r²SCAN relaxed the best in a periodic bicrystal, whose boundaries are about 14 Å apart, and this is the lowest that ended soundly, or the simplest that ties with it. It was then set between two perfect crystals at r²SCAN's lattice, which were held at the offset of that bicrystal's grains, and r²SCAN relaxed the 25 Å between them again, in a slab with about 7 Å or more of each.", "tests": "On 15 ordered grain boundaries in 11 conductors, 25 Å of each crystal in the slab changed the resistance by at most 0.5%. Relaxing a region about 10 Å thicker around each of those boundaries changed its resistance by at most 2%. As a second code, SIESTA with TBtrans repeated 200 of our smaller ordered boundaries in PBEsol, on the same structures and by the same formula. Of those, 95 had a guest, and 183 were drawn at random. It gave no result on 2 more. Our DFT code's whole resistance differed from SIESTA's by a median 1.3%, and by at most 20%.", "lab_check": "This method missed its lab check. As a share of what measured polycrystals show for each boundary crossed, which is itself uncertain by up to twofold, the median resistance of clean coincidence boundaries was about 90% in Al, 20% in Cu and 20% in Ni. Against less certain measurements it was about 50% in Au and 80% in Mo. Aluminium's coherent twin resisted 9 times as much as in its one measurement, in each of two programs. Earlier studies by this method missed too, as real boundaries in bulk metals resisted more than the calculated ones.", "doubts": ["Some of these results are doubtful; see the notes after them."], "results": {"r²SCAN": {"specific_resistance_fOhm_m2": 3.28, "conductance_per_fOhm_m2": 0.1945, "perfect_crystal's_ballistic_conductance_per_fOhm_m2": 0.536, "percent_of_channels_reflected": 63.7, "program's_estimate_of_the_k_sum's_error_in_the_conductance_percent": 0.8}, "PBEsol": {"specific_resistance_fOhm_m2": 2.99, "conductance_per_fOhm_m2": 0.2079, "perfect_crystal's_ballistic_conductance_per_fOhm_m2": 0.551, "percent_of_channels_reflected": 62.2, "program's_estimate_of_the_k_sum's_error_in_the_conductance_percent": 0.7}, "LAK": {"specific_resistance_fOhm_m2": 3.63, "conductance_per_fOhm_m2": 0.1805, "perfect_crystal's_ballistic_conductance_per_fOhm_m2": 0.523, "percent_of_channels_reflected": 65.5, "program's_estimate_of_the_k_sum's_error_in_the_conductance_percent": 0.8}, "PBEsol+SOC": {"specific_resistance_fOhm_m2": 3.02, "conductance_per_fOhm_m2": 0.2053, "perfect_crystal's_ballistic_conductance_per_fOhm_m2": 0.542, "percent_of_channels_reflected": 62.1, "program's_estimate_of_the_k_sum's_error_in_the_conductance_percent": 0.9}}, "range_across_methods_as_percent_of_their_mean": 19.7, "resistivity_that_one_such_boundary_across_a_line_every_10_nm_would_add_uOhm_cm": {"r²SCAN": 32.8, "PBEsol": 29.9, "LAK": 36.3, "PBEsol+SOC": 30.2}, "copper_calculated_likewise": {"boundary": "Σ5 (210)[001] symmetric tilt boundary", "specific_resistance_fOhm_m2": {"r²SCAN": 0.142, "PBEsol": 0.14, "LAK": 0.146}, "this_boundary's_over_that": {"r²SCAN": 23, "PBEsol": 21, "LAK": 25}}, "the_boundary": {"about": "In r²SCAN, for the clean boundary in the periodic bicrystal. A bond joins atoms within 3.84 Å. An atom is disturbed if its neighbours lie, as a root mean square, over a tenth of the shortest bond from their places in either grain. The grains are distorted even in their middles, so the bicrystal's two boundaries interact. ", "lattice_constants_A": [3.198, 3.198, 5.047], "energy_J_m2": 0.903, "excess_volume_A3_per_A2": 0.07, "repeat's_area_A2": 71.3, "the_boundary's_plane_is": "no mirror or glide plane", "disturbed_atoms_per_nm2": 33.6, "net_bonds_missing_per_nm2": 4.2, "shortest_distances_A": {"bicrystal": {"Hf–Hf": 2.75}, "bulk": {"Hf–Hf": 3.13}}}, "its_electrons": {"method": "r²SCAN", "percent_reflected_at_0.15_eV_below_the_Fermi_level_at_it_and_0.15_eV_above": [63, 64, 65]}, "structure": {"repeat_in_the_plane_A": [[5.54, 0.0, 0.0], [-2.77, 12.8767, 0.0]], "lower_crystal": {"fills_the_heights_below_A": 0.926, "vectors_A": [[5.54, 0.0, 0.0], [2.77, 12.8767, 0.0], [0.0, -5.9418, 0.6268]], "atoms_A": [["Hf", 3.414, 1.003, 6.723], ["Hf", 5.26, 2.981, 5.156]]}, "atoms_between_A": [["Hf", 3.41, 2.967, 1.086], ["Hf", 2.488, -0.006, 1.39], ["Hf", 0.645, 9.9, 1.707], ["Hf", -0.287, 6.932, 2.022], ["Hf", 0.64, 3.967, 2.339], ["Hf", 5.264, 0.996, 2.65], ["Hf", -2.129, 10.895, 2.953], ["Hf", 2.488, 7.912, 3.258], ["Hf", 3.408, 4.946, 3.599], ["Hf", 2.49, 1.996, 3.917], ["Hf", 0.633, 11.902, 4.21], ["Hf", -0.275, 8.908, 4.532], ["Hf", 0.645, 5.935, 4.857], ["Hf", -0.285, 2.986, 5.172], ["Hf", 0.636, 0.031, 5.461], ["Hf", 2.456, 9.914, 5.755], ["Hf", 3.403, 6.934, 6.071], ["Hf", 2.506, 3.966, 6.446], ["Hf", 3.368, 1.011, 6.733], ["Hf", -0.291, 10.873, 6.973], ["Hf", 0.671, 7.878, 7.395], ["Hf", -0.292, 4.967, 7.735], ["Hf", 0.582, 2.055, 8.037], ["Hf", 2.511, 11.95, 8.202], ["Hf", 3.457, 8.871, 8.482], ["Hf", 2.493, 5.883, 8.954], ["Hf", 3.404, 3.022, 9.34], ["Hf", 2.416, 0.096, 9.499], ["Hf", 0.671, 9.989, 9.676], ["Hf", -0.371, 6.799, 10.441], ["Hf", 0.545, 3.859, 10.686], ["Hf", 5.223, 0.866, 10.808], ["Hf", -2.174, 10.79, 10.905], ["Hf", 2.388, 7.897, 11.096], ["Hf", 3.008, 5.133, 12.142], ["Hf", 2.732, 2.128, 12.187], ["Hf", 0.2, 12.046, 12.261], ["Hf", 0.017, 9.105, 12.32], ["Hf", 2.306, 10.595, 13.649], ["Hf", 3.554, 7.763, 13.72], ["Hf", 0.778, 6.596, 13.762], ["Hf", -0.469, 3.653, 13.756], ["Hf", 0.569, 0.669, 13.772], ["Hf", -0.54, 10.447, 14.837], ["Hf", 3.319, 0.475, 14.875], ["Hf", 2.218, 3.253, 14.949], ["Hf", 3.096, 5.871, 15.663], ["Hf", 2.005, 8.76, 16.004], ["Hf", 2.894, 11.89, 16.319], ["Hf", -0.355, 2.127, 16.422], ["Hf", 0.376, 5.054, 16.7], ["Hf", -0.74, 7.937, 17.059], ["Hf", 0.326, 10.81, 17.61], ["Hf", 2.187, 0.902, 17.73], ["Hf", 3.021, 3.881, 18.001], ["Hf", 2.147, 6.931, 18.465], ["Hf", 3.089, 9.921, 18.752], ["Hf", 4.911, 0.052, 19.014], ["Hf", 0.336, 2.964, 19.304], ["Hf", -0.672, 5.893, 19.58], ["Hf", 0.247, 8.864, 19.966], ["Hf", -0.609, 11.895, 20.312], ["Hf", 3.055, 1.992, 20.55], ["Hf", 2.142, 4.934, 20.863], ["Hf", 3.073, 7.884, 21.248], ["Hf", 2.12, 10.866, 21.535], ["Hf", 0.269, 0.966, 21.837], ["Hf", -0.622, 3.947, 22.138], ["Hf", 0.287, 6.909, 22.443], ["Hf", -0.635, 9.889, 22.78], ["Hf", 0.293, 12.857, 23.101], ["Hf", 2.135, 2.942, 23.386], ["Hf", 3.046, 5.903, 23.719], ["Hf", 2.13, 8.885, 24.041], ["Hf", -2.49, 11.866, 24.344], ["Hf", 4.908, 1.961, 24.651], ["Hf", 0.29, 4.927, 24.967], ["Hf", -0.647, 7.892, 25.28], ["Hf", 0.282, 10.861, 25.602], ["Hf", 2.13, 0.959, 25.917], ["Hf", 3.05, 3.93, 26.217]], "upper_crystal": {"fills_the_heights_above_A": 26.379, "vectors_A": [[-5.54, 0.0, 0.0], [-2.77, -12.8767, 0.0], [0.0, 5.9418, 0.6268]], "atoms_A": [["Hf", -0.644, 11.874, 20.268], ["Hf", -2.49, 9.896, 18.701]]}}, "notes_on_the_results": {"doubts": ["The bicrystal in which it was searched was distorted even in its grains' middles, so thicker grains may have another form."]}, "run_times": ["r²SCAN relaxation between two leads, in our DFT code (125 atoms): 1,116 s on 32 vCPUs (AMD EPYC 9755).", "r²SCAN transmission in our DFT code (177 atoms): 569 s on one H100.", "PBEsol transmission in our DFT code (177 atoms): 369 s on one H100.", "LAK transmission in our DFT code (177 atoms): 508 s on one H100.", "PBEsol+SOC transmission in our DFT code (177 atoms): 2,341 s on one H100."]}